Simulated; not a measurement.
{"formula": "GdOs2CP", "space_group": "Cmcm", "property": "Bader charges", "method": {"name": "r²SCAN, with Bader's analysis of the density", "program": "our DFT code", "known_error": "In our tests on over 100 crystals, our DFT code's and VASP's mean charges of an element differed by 0.01 e in the median, and by about 0.3 e at most, in perchlorates, where our DFT code's match a calculation with all the electrons."}, "notes": ["A Bader charge is not an oxidation state: in a salt it's usually smaller, and in an alloy it also counts how the atoms share the space.", "Our own script averages the atoms' charges, and gives any maximum of the density on a bond between two like atoms of a non-metal or metalloid to those atoms.", "Electrons between the atoms, as in an electride, count as an atom's unless the density has a maximum there.", "The values leave out spin–orbit coupling.", "The remaining notes are on the crystal's structure and ground state.", "r²SCAN can choose the wrong magnetic order in a metal."], "values": {"mean_charges_e": {"Gd": 1.71, "Os": -0.04, "C": -1.18, "P": -0.45}, "mean_basin_volumes_Å3": {"Gd": 15.4, "Os": 16.8, "C": 11.4, "P": 14.2}}, "structure": {"cell": {"a": 3.844, "b": 11.034, "c": 7.037}, "sites": [["Gd", "4c", 0, 0.4552, 0.25], ["Os", "8f", 0, 0.1667, 0.0532], ["C", "4a", 0, 0, 0], ["P", "4c", 0, 0.7303, 0.25]], "relaxed_in": "r²SCAN", "starting_structure": "a calculated one from the Open Quantum Materials Database"}, "ground_state": {"method": "r²SCAN", "program": "our DFT code", "energy_above_hull_meV_per_atom": 152, "magnetic_order": "antiferromagnetic"}, "run_times": {"this_property": ["Our DFT code, r²SCAN single point with Bader charges (10 atoms, 600 k-points, spin-polarised): 56 s on 16 vCPUs (AMD EPYC)."]}}